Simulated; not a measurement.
{"formula": "YPS", "space_group": "Pnma", "property": "orbital make-up of the electronic states", "method": {"name": "r²SCAN, with Löwdin's projections of the states", "program": "our DFT code", "known_error": "In our tests on 61 crystals, our DFT code and VASP agreed within 0.05 eV on a centre and 1 point on a share nine times in ten, but another choice of orbitals often changes a share by 10 to 60% of itself, and typically moves a centre by 0.1 eV, or by 0.3 for an early metal's d and 0.7 for a metal's p."}, "notes": ["Our DFT code projects the states on free atoms' orbitals, made orthogonal by Löwdin's method, and our own script averages over energy, so counts and shares are approximate.", "A shell's centre is the mean energy of the middle 80% of its filled states, over all its element's atoms, and its marks are the means around their 10% and 90% points. Its count includes its share of the bonds, so a formally empty shell has one too.", "Energies are from the Fermi level, and states are counted down to −17 eV. A shell may have gaps between its marks, so its centre is a mean and needn't be a level. Weight in a distant band can pull a mark far out, and the centre too.", "Densities of states are of both spins, and are converged to about 5%, except beside narrow peaks and in dips. Those at the Fermi level are averaged over about 0.1 eV, so beside a steep edge they take in its tail.", "The rest of the states lies in shells that aren't named, such as most elements' outer s, or in no orbital, as between the atoms. Most metals' empty p shells aren't projected on, so their neighbours' counts and shares take in part of that weight.", "The d shell of Y is wide enough to take in part of the neighbours' states, so its weight in the filled states and at the Fermi level can be too high.", "The remaining notes are on the crystal's structure and ground state.", "A crystal with this formula and space group has been made, but this one began from another, predicted structure, and needn't have the same arrangement of atoms."], "caution": "The crystal's structure or ground state is in some doubt; see the notes after the results.", "structure": {"cell": {"a": 7.022, "b": 3.66, "c": 9.211}, "sites": [["Y", "4c", 0.2072, 0.25, 0.1611], ["P", "4c", 0.0884, 0.25, 0.4624], ["S", "4c", 0.0893, 0.25, 0.845]], "relaxed_in": "r²SCAN", "starting_structure": "a calculated one from the Alexandria database"}, "values": {"filled_shells": {"Y 4d": {"electrons_per_atom": 1.9, "centre_eV": null, "lower_mark_eV": null, "upper_mark_eV": -1.2}, "P 3p": {"electrons_per_atom": 3.5, "centre_eV": null, "lower_mark_eV": null, "upper_mark_eV": -1.1}, "S 3p": {"electrons_per_atom": 4.7, "centre_eV": -3.05, "lower_mark_eV": -4.8, "upper_mark_eV": -1.6}}, "states_at_the_fermi_level_per_eV_per_atom": 0.012, "mean_states_per_eV_per_atom_in_ranges_from_the_fermi_level": {"−1.5 to 0 eV": 0.29, "−0.3 to 0 eV": 0.045, "0 to 0.3 eV": 0.015, "0 to 1.5 eV": 0.073}, "shares_at_the_fermi_level_percent": {"P 3p": 40, "S 3p": 27, "Y 4d": 22, "the rest": 12}, "states_at_the_fermi_level_per_eV_per_atom_of_its_element": {"Y 4d": 0.008, "P 3p": 0.015, "S 3p": 0.01}}, "ground_state": {"method": "r²SCAN", "program": "our DFT code", "energy_above_hull_meV_per_atom": 72, "magnetic_order": "none"}, "notes_on_the_results": {"notes": ["Part of Y 4d lies far down, among the s bands, which pull its lower mark down to −11.8 eV, and can pull its centre too, which comes out at −3.92 eV, so neither is given as a value.", "Part of P 3p lies far down, among the s bands, which pull its lower mark down to −8.1 eV, and can pull its centre too, which comes out at −3.53 eV, so neither is given as a value.", "Within 1.5 eV of the Fermi level the density of states, per eV and atom and averaged over about 0.1 eV, is highest (0.62) at −1.10 eV. Within 1.5 eV of the Fermi level it is lowest (0.007) at +0.05 eV.", "The remaining notes are on the crystal's structure and ground state.", "The crystal lies 72 meV per atom above another structure of this formula, one from the Materials Project in space group Pnma too but with its atoms arranged differently.", "The ground state's bands, in r²SCAN, touch or overlap only slightly, and that functional can close a real gap."]}, "run_times": {"this_property": ["Our DFT code, r²SCAN single point with density of states (12 atoms, 200 k-points, 1,260-point k-mesh for the density of states): 34 s on 16 vCPUs (Intel Xeon)."]}}